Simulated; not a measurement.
{"material": "amorphous SiO₂/largely crystalline HfO₂ with an oxide layer of 75% Sm and 25% Ga", "family": "dipole layers between amorphous silica and largely crystalline hafnia", "design": {"dopant": "Sm", "codopant": "Ga", "share": 25}, "added_cations_1e14_per_cm2": {"Ga": 1.81, "Sm": 5.44}, "method": "Learned potentials made this structure. NEP89 quenched the two films, and PET-MAD relaxed them, and then, with every mass set to 25 u, melted the middle of the stack at 5000 K, held it at 3200 K for 4.5 ps, cooled it to 1400 K in 9 ps and then to 100 K, and relaxed it. r²SCAN in our DFT code at 500 eV (PAW, Γ point, dipole correction) then relaxed it for up to 12 steps, towards 0.12 eV/Å. Atoms tagged 0 stayed where the potentials put them, and those tagged 2 moved as one body. The undoped stacks' and crystalline oxides' values were calculated beforehand in our DFT code, with the same PAW files. A threshold shift is the vacuum step of a blank, which is the same stack with a layer of HfO₂, less this stack's. The learned potential is poor for open 4f shells, so it melted Y in place of Sm, and only the DFT relaxation tells the two apart. There Sm is trivalent, with its 4f electrons held in the core, so their levels are left out of the gap.", "check_against_measurements": "This method missed its check: for six elements, differences between mean shifts were 0.32 V off, where 0.25 was allowed and predicting no change gives 0.44. That supports a large change's direction, and not its size. The other quantities are unchecked. No measured shift was compared for Ga. No measured shift was compared for Sm.", "limits": "There is no silicon channel, gate metal or fixed charge, and the layer was put at the interface by hand. The potentials have no explicit long-range electrostatics. PET-MAD's energies favour large dipoles more than r²SCAN's do, so it probably exaggerates differences between layers. The slab's free faces can set its gap. The melt's height is fixed by an assumed volume for each oxide, which the added thickness mostly repeats.", "note": "This is one small glass. Its step scatters from glass to glass by 0.6 to 1.2 V, depending on the layer, so only the mean of many is a prediction. A state's shares are as our DFT code divides it among the atoms, and another division would give other shares.", "caution": "Some of these results are doubtful; see the notes after them.", "zero_of_the_shifts": "The blank only adds HfO₂ to HfO₂, which should shift nothing, yet its vacuum step lies 0.26 ± 0.05 V from that of the stack with no layer, for an unknown cause. So the zero of these shifts is unsure by about that much, and those from the blank were mostly more negative than the measured ones.", "threshold_shift_of_all_cells_V": {"mean": -0.354, "standard_error": 0.072, "cells": 126, "mean_from_the_stack_with_no_layer": -0.102}, "r2SCAN": {"vacuum_step_hafnia_less_silica_eV": -1.775, "slab_gap_eV": 4.156, "highest_filled_state_shares": {"O": 0.95, "Si": 0.03, "Hf": 0.0, "Sm": 0.02, "Ga": 0.0}, "lowest_empty_state_shares": {"O": 0.38, "Si": 0.0, "Hf": 0.61, "Sm": 0.0, "Ga": 0.0}, "threshold_shift_V": 0.673, "largest_force_left_eV_per_angstrom": 0.351, "dopants": {"Ga": {"effective_coordination_number": 4.12, "oxygen_bond_angstrom": 1.866, "share_of_its_oxygens_on_Si": 0.44, "share_of_its_oxygens_on_Hf": 0.44}, "Sm": {"effective_coordination_number": 5.76, "oxygen_bond_angstrom": 2.334, "share_of_its_oxygens_on_Si": 0.25, "share_of_its_oxygens_on_Hf": 0.71}}, "Si_O_Si_bridges": 43, "oxygens_on_one_Si": 10, "O_O_bonds": 0}, "structure_from_the_learned_potentials": {"cell_angstrom": [10.5, 10.5, 29.0], "elements": "O Si O Si O O Si Si O Si O Si O O O O Si O O O O Si Si O O O Si O O O O O Si O O O O Si O O O O Si O O Si Si Si O O O Si O O Si O O O O O O Si Si O O O O O Si Si Si Si O O O O O Hf O Hf O Hf O O O O Hf O O O Hf O O O Hf Hf O O O O O Hf O O O Hf O O O O O Hf Hf Hf Hf Hf Hf O O Hf O O O O Hf Hf O Hf O O Hf O Hf O O O O Hf Hf Hf O O O O Sm O O Ga Sm O Sm Ga Sm O O O O O O Sm O O Sm O", "tags": "11000111100000111010100001100110101010001001010000001100100111111111110012121112111122121221121111122122122212211212212221221212222211112212121111111111111111111111", "positions_angstrom": [[3.758, 10.095, 12.771], [6.656, 2.191, 11.188], [5.775, 4.204, 5.62], [0.482, 7.724, 6.264], [7.397, 4.171, 7.63], [2.775, 3.771, 10.096], [7.023, 9.456, 11.877], [4.163, 8.515, 12.417], [6.507, 3.582, 11.964], [7.151, 4.893, 6.183], [1.87, 5.605, 8.499], [2.647, 4.184, 8.509], [4.549, 8.046, 6.522], [10.038, 4.964, 7.495], [6.761, 2.549, 9.64], [7.81, 5.127, 9.946], [6.662, 6.281, 9.703], [0.224, 9.252, 5.719], [7.654, 7.576, 9.654], [6.677, 8.81, 7.634], [5.395, 1.203, 11.427], [1.114, 0.074, 6.172], [10.056, 5.0, 5.864], [2.691, 8.866, 8.425], [0.391, 0.531, 7.54], [1.708, 4.186, 12.629], [2.924, 3.649, 11.716], [0.072, 7.45, 7.839], [1.223, 1.496, 5.391], [10.269, 5.971, 10.069], [0.038, 1.352, 12.401], [8.544, 4.627, 5.359], [2.49, 9.111, 10.036], [0.797, 4.043, 5.383], [3.075, 2.074, 12.113], [3.434, 2.932, 5.675], [7.036, 9.948, 10.267], [5.918, 7.465, 7.153], [4.088, 4.281, 7.774], [10.306, 6.548, 5.381], [3.879, 7.561, 13.679], [8.363, 1.619, 7.725], [0.286, 5.98, 8.52], [9.698, 3.485, 10.89], [2.669, 10.062, 6.225], [9.153, 4.983, 10.833], [9.507, 0.617, 8.347], [7.537, 9.067, 8.98], [5.611, 6.534, 8.445], [2.092, 7.518, 6.212], [8.942, 9.605, 8.452], [4.738, 3.371, 6.578], [8.067, 1.582, 11.639], [9.909, 1.15, 9.812], [7.131, 2.637, 8.115], [1.788, 3.089, 7.637], [0.345, 5.203, 14.504], [5.706, 2.26, 7.348], [6.842, 6.506, 6.216], [9.106, 5.696, 12.291], [3.15, 0.113, 10.294], [9.611, 1.874, 11.222], [5.687, 4.969, 12.174], [5.638, 5.962, 10.89], [6.44, 5.675, 13.381], [3.34, 8.117, 11.059], [8.39, 8.608, 12.131], [0.976, 8.898, 10.527], [3.845, 0.749, 11.613], [1.611, 4.266, 14.28], [1.808, 2.898, 6.0], [3.081, 8.616, 6.859], [10.302, 8.907, 13.981], [1.947, 9.078, 23.637], [8.897, 0.17, 19.819], [5.447, 9.076, 23.632], [7.092, 10.347, 13.268], [1.878, 4.621, 18.127], [5.441, 7.998, 19.66], [3.698, 2.679, 23.199], [1.987, 0.719, 19.949], [3.83, 1.518, 19.439], [5.407, 0.224, 19.961], [5.548, 5.703, 15.923], [3.7, 4.148, 21.808], [7.199, 4.147, 21.817], [6.995, 7.034, 16.361], [1.956, 6.635, 23.581], [5.153, 8.187, 16.567], [0.197, 4.151, 21.82], [7.196, 2.674, 23.203], [8.82, 2.727, 19.704], [5.55, 2.705, 19.26], [8.946, 6.634, 23.588], [3.746, 6.812, 19.513], [0.088, 1.419, 19.504], [3.895, 0.34, 17.767], [0.135, 5.376, 17.434], [2.146, 5.444, 19.89], [1.951, 3.827, 23.628], [7.201, 1.422, 21.617], [5.376, 9.389, 18.188], [3.705, 6.677, 21.622], [0.19, 1.425, 21.622], [2.174, 7.7, 16.089], [5.45, 5.266, 22.105], [0.195, 9.397, 21.823], [7.2, 6.675, 21.626], [6.878, 0.327, 17.791], [3.696, 9.396, 21.816], [8.945, 3.826, 23.636], [9.134, 4.292, 18.414], [3.823, 6.727, 15.489], [3.698, 7.928, 23.209], [1.805, 9.341, 17.309], [0.197, 7.93, 23.216], [8.947, 5.267, 22.112], [8.929, 0.633, 15.379], [5.448, 1.383, 23.569], [7.197, 7.927, 23.213], [3.696, 1.422, 21.617], [0.519, 3.227, 18.705], [7.199, 9.394, 21.818], [5.449, 6.632, 23.582], [7.453, 2.104, 15.637], [0.196, 2.679, 23.207], [7.349, 5.526, 17.852], [5.448, 0.01, 22.099], [0.199, 6.677, 21.631], [8.945, 9.078, 23.641], [1.946, 0.014, 22.105], [5.445, 3.825, 23.629], [7.092, 6.671, 19.565], [1.608, 2.718, 14.898], [8.14, 3.385, 14.439], [8.791, 5.513, 19.956], [1.945, 1.387, 23.573], [8.946, 0.014, 22.106], [7.192, 1.544, 19.444], [1.95, 5.267, 22.106], [7.851, 2.957, 17.376], [8.943, 1.384, 23.58], [3.614, 5.743, 17.746], [5.444, 5.483, 19.86], [10.3, 7.813, 11.906], [5.474, 2.47, 15.92], [0.345, 0.396, 17.819], [8.141, 5.107, 13.838], [8.887, 9.78, 17.468], [7.433, 8.115, 18.155], [0.023, 6.954, 15.707], [8.492, 9.5, 14.14], [0.463, 0.789, 14.389], [3.091, 8.494, 18.667], [4.154, 4.499, 12.32], [0.044, 8.391, 17.371], [2.863, 4.956, 15.112], [3.206, 2.98, 17.939], [2.108, 0.038, 15.686], [5.426, 4.192, 17.564], [7.956, 8.697, 15.684], [8.459, 6.193, 15.277], [3.38, 1.771, 16.028], [5.717, 8.524, 11.997]]}, "structure_after_r2SCAN": {"cell_angstrom": [10.5, 10.5, 29.0], "elements": "O Si O Si O O Si Si O Si O Si O O O O Si O O O O Si Si O O O Si O O O O O Si O O O O Si O O O O Si O O Si Si Si O O O Si O O Si O O O O O O Si Si O O O O O Si Si Si Si O O O O O Hf O Hf O Hf O O O O Hf O O O Hf O O O Hf Hf O O O O O Hf O O O Hf O O O O O Hf Hf Hf Hf Hf Hf O O Hf O O O O Hf Hf O Hf O O Hf O Hf O O O O Hf Hf Hf O O O O Sm O O Ga Sm O Sm Ga Sm O O O O O O Sm O O Sm O", "tags": "11000111100000111010100001100110101010001001010000001100100111111111110012121112111122121221121111122122122212211212212221221212222211112212121111111111111111111111", "positions_angstrom": [[3.784, 10.176, 12.659], [6.627, 2.23, 11.182], [5.775, 4.204, 5.62], [0.482, 7.724, 6.264], [7.397, 4.171, 7.63], [2.808, 3.776, 10.092], [6.963, 9.41, 11.791], [4.117, 8.611, 12.266], [6.494, 3.604, 12.001], [7.151, 4.893, 6.183], [1.87, 5.605, 8.499], [2.647, 4.184, 8.509], [4.549, 8.046, 6.522], [10.038, 4.964, 7.495], [6.8, 2.598, 9.645], [7.748, 5.167, 9.915], [6.604, 6.303, 9.723], [0.224, 9.252, 5.719], [7.587, 7.608, 9.713], [6.677, 8.81, 7.634], [5.271, 1.36, 11.306], [1.114, 0.074, 6.172], [10.056, 5.0, 5.864], [2.691, 8.866, 8.425], [0.391, 0.531, 7.54], [1.675, 4.514, 12.472], [2.879, 3.74, 11.712], [0.072, 7.45, 7.839], [1.223, 1.496, 5.391], [10.239, 6.012, 10.049], [0.088, 1.654, 12.288], [8.544, 4.627, 5.359], [2.391, 9.221, 9.982], [0.797, 4.043, 5.383], [2.964, 2.17, 12.19], [3.434, 2.932, 5.675], [7.012, 9.994, 10.227], [5.918, 7.465, 7.153], [4.088, 4.281, 7.774], [10.306, 6.548, 5.381], [3.755, 7.69, 13.517], [8.363, 1.619, 7.725], [0.286, 5.98, 8.52], [9.638, 3.543, 10.682], [2.669, 10.062, 6.225], [9.101, 5.038, 10.766], [9.507, 0.617, 8.347], [7.537, 9.067, 8.98], [5.611, 6.534, 8.445], [2.092, 7.518, 6.212], [8.942, 9.605, 8.452], [4.738, 3.371, 6.578], [8.056, 1.643, 11.657], [9.888, 1.138, 9.807], [7.131, 2.637, 8.115], [1.788, 3.089, 7.637], [0.603, 6.338, 13.902], [5.706, 2.26, 7.348], [6.842, 6.506, 6.216], [9.033, 5.673, 12.246], [3.001, 0.245, 10.26], [9.57, 1.978, 11.13], [5.642, 4.977, 12.18], [5.542, 5.911, 10.86], [6.379, 5.749, 13.35], [3.269, 8.211, 10.948], [8.338, 8.633, 12.17], [0.894, 8.966, 10.474], [3.742, 0.874, 11.561], [1.496, 4.981, 14.051], [1.808, 2.898, 6.0], [3.081, 8.616, 6.859], [10.213, 9.45, 13.912], [1.726, 9.694, 23.383], [8.682, 0.785, 19.576], [5.226, 9.692, 23.379], [6.871, 10.385, 13.105], [1.671, 5.226, 17.894], [5.252, 8.584, 19.44], [3.477, 3.295, 22.945], [1.764, 1.231, 19.67], [3.614, 2.07, 19.176], [5.195, 0.781, 19.689], [5.375, 6.224, 15.705], [3.479, 4.764, 21.554], [6.978, 4.763, 21.563], [6.881, 7.438, 16.131], [1.735, 7.251, 23.327], [5.062, 8.72, 16.296], [-0.024, 4.767, 21.566], [6.975, 3.29, 22.949], [8.637, 3.335, 19.53], [5.312, 3.262, 19.153], [8.725, 7.25, 23.334], [3.544, 7.434, 19.292], [-0.113, 2.038, 19.253], [3.678, 0.957, 17.47], [-0.068, 5.931, 17.191], [1.931, 6.085, 19.644], [1.73, 4.443, 23.375], [6.98, 2.038, 21.363], [5.145, 9.945, 17.926], [3.484, 7.292, 21.369], [-0.032, 2.041, 21.368], [2.082, 8.459, 15.876], [5.229, 5.882, 21.851], [-0.026, 10.013, 21.569], [6.979, 7.291, 21.372], [6.64, 0.958, 17.486], [3.475, 10.012, 21.562], [8.724, 4.442, 23.383], [8.941, 4.88, 18.222], [3.643, 7.28, 15.423], [3.477, 8.544, 22.956], [1.723, 10.073, 17.075], [-0.024, 8.546, 22.962], [8.726, 5.883, 21.859], [8.483, 0.935, 15.265], [5.227, 1.999, 23.315], [6.976, 8.543, 22.959], [3.475, 2.038, 21.363], [0.338, 3.87, 18.563], [6.978, 10.01, 21.564], [5.228, 7.248, 23.328], [7.177, 2.474, 15.662], [-0.026, 3.295, 22.953], [7.153, 6.065, 17.675], [5.227, 0.626, 21.846], [-0.022, 7.293, 21.377], [8.724, 9.694, 23.387], [1.724, 0.63, 21.852], [5.224, 4.44, 23.376], [6.872, 7.255, 19.337], [1.101, 3.562, 14.796], [8.274, 3.564, 14.491], [8.608, 6.13, 19.719], [1.724, 2.003, 23.32], [8.724, 0.63, 21.852], [6.991, 2.165, 19.191], [1.729, 5.883, 21.853], [7.54, 3.486, 17.336], [8.722, 2.0, 23.326], [3.39, 6.406, 17.519], [5.204, 6.086, 19.619], [10.398, 7.847, 12.056], [5.292, 3.055, 15.676], [0.109, 1.159, 17.483], [8.07, 5.256, 13.803], [8.725, 10.286, 17.347], [7.205, 8.649, 17.927], [-0.19, 7.669, 15.583], [8.392, 9.831, 13.959], [0.032, 1.54, 14.408], [3.048, 9.152, 18.386], [4.132, 4.476, 12.415], [0.055, 9.032, 17.379], [2.734, 5.386, 15.088], [3.001, 3.594, 17.762], [1.879, 0.758, 15.44], [5.192, 4.741, 17.402], [8.125, 8.9, 15.529], [8.36, 6.378, 15.215], [3.102, 2.565, 15.656], [5.664, 8.465, 11.848]]}, "notes_on_the_results": {"known_limit": "Where our DFT code holds a lanthanide's 4f shell in the core, it uses pslibrary's PAW files with an added f projector. That projector was set by agreement with VASP, so a repeat in VASP isn't wholly independent. "}, "run_times": ["melt and quench of 2 cells with the learned potential PET-MAD, 64 runs (164 atoms): 3,313 to 5,301 s each on 4 vCPUs (AMD EPYC, Intel Xeon).", "r²SCAN relaxation in our DFT code, 128 runs (164 atoms): 157 to 1,051 s each on 16 vCPUs (AMD EPYC, Intel Xeon).", "HSE06 single point in our DFT code, 4 runs (164 atoms): 526 to 1,251 s each on 16 vCPUs (AMD EPYC, Intel Xeon)."]}